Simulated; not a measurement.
{"formula": "La2Ni3Si", "space_group": "P6_3/mmc", "property": "orbital make-up of the electronic states", "method": {"name": "r²SCAN, with Löwdin's projections of the states", "program": "our DFT code", "known_error": "In our tests on 61 crystals, our DFT code and VASP agreed within 0.05 eV on a centre and 1 point on a share nine times in ten, but another choice of orbitals often changes a share by 10 to 60% of itself, and typically moves a centre by 0.1 eV, or by 0.3 for an early metal's d and 0.7 for a metal's p."}, "notes": ["Our DFT code projects the states on free atoms' orbitals, made orthogonal by Löwdin's method, and our own script averages over energy, so counts and shares are approximate.", "A shell's centre is the mean energy of the middle 80% of its filled states, over all its element's atoms, and its marks are the means around their 10% and 90% points. Its count includes its share of the bonds, so a formally empty shell has one too.", "Energies are from the Fermi level, and states are counted down to −12 eV, or −17 for La 5d and Si 3p. A shell may have gaps between its marks, so its centre is a mean and needn't be a level. Weight in a distant band can pull a mark far out, and the centre too.", "Densities of states are of both spins, and are converged to about 5%, except beside narrow peaks and in dips. Those at the Fermi level are averaged over about 0.1 eV, so beside a steep edge they take in its tail.", "The rest of the states lies in shells that aren't named, such as most elements' outer s, or in no orbital, as between the atoms. Most metals' empty p shells aren't projected on, so their neighbours' counts and shares take in part of that weight.", "The d shell of La is wide enough to take in part of the neighbours' states, so its weight in the filled states and at the Fermi level can be too high.", "The f shell of La is empty in the free atom, so its count is mixed in from other states, and its weight in the filled states and at the Fermi level depends much on the projection."], "structure": {"cell": {"a": 5.41, "c": 8.078}, "sites": [["La", "4f", "1/3", "2/3", 0.0547], ["Ni", "6h", 0.8434, 0.6868, 0.25], ["Si", "2a", 0, 0, 0]], "relaxed_in": "r²SCAN", "starting_structure": "a calculated one from the Alexandria database"}, "values": {"filled_shells": {"La 5d": {"electrons_per_atom": 2.5, "centre_eV": -2.51, "lower_mark_eV": -6.1, "upper_mark_eV": -0.6}, "La 4f": {"electrons_per_atom": 0.3, "centre_eV": -1.62, "lower_mark_eV": -3.6, "upper_mark_eV": -0.3}, "Ni 3d": {"electrons_per_atom": 8.8, "centre_eV": -1.9, "lower_mark_eV": -3.1, "upper_mark_eV": -1.0}, "Si 3p": {"electrons_per_atom": 3.0, "centre_eV": -3.16, "lower_mark_eV": -5.4, "upper_mark_eV": -0.5}}, "states_at_the_fermi_level_per_eV_per_atom": 0.62, "mean_states_per_eV_per_atom_in_ranges_from_the_fermi_level": {"−1.5 to 0 eV": 1.25, "−0.3 to 0 eV": 0.61, "0 to 0.3 eV": 0.68, "0 to 1.5 eV": 0.54}, "shares_at_the_fermi_level_percent": {"Ni 3d": 55, "La 5d": 23, "Si 3p": 9, "La 4f": 3, "the rest": 9}, "states_at_the_fermi_level_per_eV_per_atom_of_its_element": {"La 5d": 0.44, "La 4f": 0.05, "Ni 3d": 0.69, "Si 3p": 0.35}}, "ground_state": {"method": "r²SCAN", "program": "our DFT code", "energy_above_hull_meV_per_atom": 78, "magnetic_order": "none"}, "notes_on_the_results": {"notes": ["Within 1.5 eV of the Fermi level the density of states, per eV and atom and averaged over about 0.1 eV, is highest (3.19) at −1.40 eV. It stays above half of that from −2.68 to −1.18 eV, which reaches beyond those 1.5 eV. Within 1.5 eV of the Fermi level it is lowest (0.30) at +1.20 eV."]}, "run_times": {"this_property": ["Our DFT code, r²SCAN single point with density of states (12 atoms, 320 k-points, 1,568-point k-mesh for the density of states): 19 s on 16 vCPUs (Intel Xeon)."]}}